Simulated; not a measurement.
{"step": "Mo(EtCp)* → Mo(cyclo[C(CH2CH2)CHCHCHCH])* + H*", "abbreviations": {"EtCp": "ethylcyclopentadienyl, C7H9"}, "face": "Mo(110)", "about": "Part of a network of reactions for the thermal atomic layer deposition of Mo on itself. The slab was cut from the crystal at rev-vdW-DF2's lattice (a = 3.149 Å), and is 6.7 Å thick, with its lowest 50% of atoms held. In rev-vdW-DF2's tests of this slab with Cl, CO and an adatom, a finer k-mesh than the energies' moved an energy of adsorption by up to 0.03 eV (1.5%), a wider cell (where the site was the same) by 0.02 eV (0.8%), and more held layers by 0.02 eV (0.9%), where the percentages are of those energies' mean size. ", "method": "Plane-wave PAW DFT in our DFT code. rev-vdW-DF2 made the structures and vibrations, from starts that learned potentials proposed, and r²SCAN+rVV10, optB88-vdW and RPBE are single points on those structures. optB88-vdW is close kin to rev-vdW-DF2, so their agreement shows little, and RPBE has no dispersion, so it binds large fragments too weakly. A star marks what is adsorbed. Each fragment is alone in its cell on a clean face, where a film that grows is crowded and rough. Energies are electronic, with no zero-point energy unless they say so. The slab is Mo64, with its lowest 32 atoms held, in a cell of 1.12 nm² by 25 Å, with a dipole correction. Its k-mesh is 2×2 shifted for structures and 3×3 for energies, which are extrapolated from a Gaussian smearing of 0.2 eV. Each energy had a search for lower electronic states. rev-vdW-DF2's also tested for a magnet, and the other methods have spin only where it found one. Wavenumbers are with the slab held still, so by the reduced mass the stretch of a bond to one of its atoms is too low, by up to about half where that atom is much the lighter. Reactants and products are each at their lowest found, and apart, from runs that aren't among those timed here. Atoms count as bonded within 1.22 times the sum of their covalent radii plus 0.1 Å, and hollows of different stacking aren't told apart.", "search": "The learned potential PET-MAD began 18 scans and 40 guesses with the bonds half made, and refined the lowest, which it also tried at 24 other places. Another learned potential climbed from 32 copies of the lowest tops. DFT tried 4 of the lowest paths, and a lower one may exist. Moves between sites and conformers are taken to be faster than the step. One calculator jumped between all these structures, which is the likely cause of any warning on its trajectory's energy.", "known_errors": ["Against 15 barriers of small molecules on Ru, Rh, Ir and NiAl, derived from measurements (three are those of functionals that match molecular beams, one of them RPBE), the mean absolute error was 0.41 eV (46% of the mean size) in rev-vdW-DF2, 0.50 (55%) in r²SCAN+rVV10, 0.35 (39%) in optB88-vdW and 0.16 (18%) in RPBE. On average rev-vdW-DF2 put the 7 from the gas 0.56 eV (77%) too low, the 5 splittings on the surface 0.29 eV (31%) too low and the 3 recombinations 0.28 eV (22%) too high. In rev-vdW-DF2, 29 differences between them of over 0.2 eV (0.87 on average) were 58% off, and 86% had the right sign. So rev-vdW-DF2 missed our pass mark (0.2 eV and 25%, with differences under 50% off and 85% right in sign). RPBE met it. Trends between faces are barely tested. No measured case had a halogen, a precursor or a large ligand, or was on Mo or a silicide.", "In all 26 whole reactions that were checked against tabulated enthalpies (of metal halides, carbonyls and RuO₄), all four methods put the way from the gaseous precursor to the film too far uphill, by a mean 1.6 to 1.9 eV a molecule (47% to 57% of the mean size). Their spread doesn't show this error, and how it's shared among the steps is unknown.", "A random 162 steps were searched again on PET-MAD alone, about three times as hard and from another seed. In rev-vdW-DF2 its top was over 0.1 eV lower (about 14% of a typical barrier) in 24, and that much higher in 11. Only 10 of the lower ones were converged saddles that lead to the products, and those were at most 0.5 eV lower.", "As a test of the program alone, VASP made r²SCAN+rVV10 single points on the same structures for 1099 steps of smaller fragments without spin. Its barriers differed from our DFT code's by a mean 0.004 eV (0.6% of their mean size), and by at most 0.03."], "outcome": "The top is a saddle that was converged on DFT's forces, with a negative curvature along its mode. DFT relaxations from its two sides gave the structures before and after it. Those could stop at 0.05 eV/Å, so either may be a shelf and no true minimum.", "top_above_the_reactants_eV": {"rev-vdW-DF2": 0.69, "r²SCAN+rVV10": 0.74, "optB88-vdW": 0.76, "RPBE": 0.88, "range": "0.19 eV, 25% of their mean size (0.07 eV without RPBE)"}, "reaction_energy_eV": {"rev-vdW-DF2": -0.45, "r²SCAN+rVV10": -0.55, "optB88-vdW": -0.29, "RPBE": -0.13, "range": "0.42 eV, 118% of their mean size (0.26 eV without RPBE)", "signs": "agree"}, "rates": {"about": "By transition-state theory, at kT/h over the highest in free energy of the top and the two sides, with no tunnelling, diffusion or count of equivalent paths. Where two fragments meet, a constant is per site, and is to be multiplied by both coverages. The adsorbate's atoms vibrate harmonically on a rigid slab, with imaginary modes and those under 50 cm⁻¹ raised to that, which understates the entropy of what is loosely bound.", "°C": [200, 300, 400], "forward": {"rev-vdW-DF2_zero_point_change_to_the_top_eV": -0.17, "rev-vdW-DF2_prefactor_over_the_top_at_300_°C_per_s": "1.5e+12", "log10_rate_constant_per_s": {"rev-vdW-DF2": [6.6, 7.6, 8.4], "r²SCAN+rVV10": [6.1, 7.2, 8.0], "optB88-vdW": [5.8, 7.0, 7.8], "RPBE": [4.5, 5.9, 6.9], "range": [2.1, 1.7, 1.5], "range_without_RPBE": [0.8, 0.6, 0.6]}}, "backward": {"rev-vdW-DF2_zero_point_change_to_the_top_eV": 0.03, "rev-vdW-DF2_prefactor_over_the_top_at_300_°C_per_s": "1.9e+13", "log10_rate_constant_per_s": {"rev-vdW-DF2": [0.8, 3.0, 4.6], "r²SCAN+rVV10": [-0.8, 1.7, 3.4], "optB88-vdW": [1.7, 3.8, 5.2], "RPBE": [2.2, 4.1, 5.5], "range": [3.0, 2.4, 2.1], "range_without_RPBE": [2.5, 2.1, 1.8]}}}, "in_rev-vdW-DF2": {"apart": {"Mo(EtCp)*": "Mo to 4 Mo; H to 1 Mo; C to 1 Mo (×3); C to 3 Mo; C to 2 Mo", "Mo(cyclo[C(CH2CH2)CHCHCHCH])*": "Mo to 4 Mo; C to 2 Mo (×3); C to 1 Mo (×3); H to 1 Mo; C to 3 Mo", "H*": "H to 3 Mo"}, "along_the_path": {"before": {"eV_against_the_top_on_the_structures_mesh": -0.68, "parting_C2–H4_Å": 1.1, "bonded": "Mo to 4 Mo; H to 1 Mo; C to 1 Mo (×3); C to 3 Mo; C to 2 Mo"}, "top": {"eV_against_the_top_on_the_structures_mesh": 0.0, "parting_C2–H4_Å": 1.54, "bonded": "Mo to 4 Mo; C to 1 Mo (×4); H to 2 Mo; H to 1 Mo; C to 2 Mo (×2)"}, "after": {"eV_against_the_top_on_the_structures_mesh": -1.04, "parting_C2–H4_Å": 2.61, "bonded": "Mo to 4 Mo; C to 2 Mo (×3); H to 3 Mo; C to 1 Mo (×4); H to 1 Mo"}}, "at_the_top": {"bonds_to_the_slab_Å": {"Mo1–Mo(s)": [2.39, 2.41, 2.67, 3.01], "C2–Mo(s)": [2.43], "H4–Mo(s)": [1.81, 2.15], "H7–Mo(s)": [2.15], "C9–Mo(s)": [2.4], "C10–Mo(s)": [2.25], "C12–Mo(s)": [2.41, 2.54], "C14–Mo(s)": [2.34, 2.44], "C16–Mo(s)": [2.18]}, "own_bonds_Å": {"C2–C6": 1.52, "C6–H7": 1.15, "C6–C9": 1.51, "C9–C10": 1.46, "C10–C12": 1.49, "C12–C14": 1.51, "Mo1–C16": 2.59, "C9–C16": 1.49, "C14–C16": 1.49}, "bader_charge_e": -1.51, "bader_charges_e": {"Mo1": 0.01, "C2": -0.2, "C6": 0.0, "C9": -0.17, "C10": -0.21, "C12": -0.3, "C14": -0.28, "C16": -0.27}, "work_function_eV": {"clean": 4.84, "with_it": 3.78}, "d_band_centre_of_the_bonded_atoms_when_clean_eV": -0.21, "largest_move_of_a_slab_atom_Å": 0.22, "wavenumbers_cm-1": "1032i 88 105 119 129 177 227 237 253 283 318 322 391 416 490 521 546 575 687 695 723 758 800 837 865 876 914 941 956 986 1020 1075 1118 1122 1158 1186 1196 1244 1282 1305 1381 1490 1657 2401 2694 2836 2943 2982 2987 3031 3047", "structure_Å": "Mo1 0.00 0.00 1.85; C2 -0.67 5.55 2.45; H3 -1.69 5.96 2.57; H4 0.41 6.07 1.49; H5 -0.04 6.03 3.21; C6 -0.61 4.03 2.61; H7 0.36 3.63 2.15; H8 -0.42 3.77 3.67; C9 -1.80 3.23 2.13; C10 -3.17 3.74 2.11; H11 -3.45 4.66 2.63; C12 -4.12 2.59 2.04; H13 -5.00 2.62 2.69; C14 -3.27 1.35 2.11; H15 -3.63 0.47 2.65; C16 -1.85 1.75 2.30; H17 -1.30 1.33 3.19; Mo(s) -1.75 1.15 0.21; Mo(s) -0.78 -1.41 0.07; Mo(s) 1.05 1.14 0.04; Mo(s) 1.96 -1.44 0.08; Mo(s) -0.78 6.32 0.14; Mo(s) 1.94 6.27 0.00; Mo(s) 0.14 3.70 0.02; Mo(s) -2.59 3.80 -0.07; Mo(s) -4.41 1.22 0.07; Mo(s) -5.34 3.70 0.11"}}, "doubts": ["Some of these results are doubtful; see the notes after them."], "notes_on_the_results": {"doubts": ["Mo(EtCp)* has a ring that lies on the slab, and holds its Mo by only one carbon, so it's well on the way to splitting.", "Mo(cyclo[C(CH2CH2)CHCHCHCH])* has a ring that lies on the slab, and holds its Mo by only one carbon, so it's well on the way to splitting."]}, "run_times": ["a search for a fragment's poses with the learned potential PET-MAD (81 atoms): 628 s on 16 vCPUs (Intel Xeon).", "a search for a step's saddles with the learned potential PET-MAD (81 atoms): 701 s on 16 vCPUs (AMD EPYC).", "rev-vdW-DF2 search for a saddle and its ends in our DFT code, with the learned potential PET-MAD choosing the steps, 2 runs (81 atoms): 637 to 1,091 s each on 16 vCPUs (AMD EPYC).", "rev-vdW-DF2 relaxation of a slab in our DFT code (64 atoms): 29 s on 16 vCPUs (AMD EPYC).", "rev-vdW-DF2 single point on a slab in our DFT code, with a search for lower electronic states, 3 runs (64 to 81 atoms): 20 to 309 s each on 16 vCPUs (AMD EPYC).", "r²SCAN+rVV10 single point on a slab in our DFT code, with a search for lower electronic states, 2 runs (64 to 81 atoms): 158 to 166 s each on 16 vCPUs (AMD EPYC).", "optB88-vdW single point on a slab in our DFT code, with a search for lower electronic states, 2 runs (64 to 81 atoms): 41 to 227 s each on 16 vCPUs (AMD EPYC, Intel Xeon).", "RPBE single point on a slab in our DFT code, with a search for lower electronic states, 2 runs (64 to 81 atoms): 45 to 79 s each on 16 vCPUs (AMD EPYC, Intel Xeon).", "searches for saddles and their ends with a learned potential, and not DFT (81 atoms): 22 s on one shared H100.", "rev-vdW-DF2 force constants of an adsorbate by finite differences in our DFT code, 3 runs (81 atoms): 447 to 1,000 s each on 16 vCPUs (AMD EPYC)."]}